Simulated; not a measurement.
{"formula": "Ba2Ir2Al3", "space_group": "C2/m", "property": "relaxed structure and formation energy", "method": {"name": "r²SCAN", "program": "our DFT code", "known_error": "On alloys and other crystals with few anions or none in our tests, it missed measured formation enthalpies by 0.05 eV per atom and volumes by 1.5% on average. Its competing phases and elements may have used any of our builds. Put on one zero, their energies agreed within 0.13 meV per atom in nine of ten, but about one magnetic run in fifty ended in another state."}, "notes": ["A learned potential took the relaxation's first steps, and DFT finished it. No distortion of lower symmetry was looked for, except any that an order of spins or orbitals brings, so the crystal may be unstable against one.", "The values with spin–orbit coupling rest on a further run, with no atom moved. All the others leave it out. In our tests on six compounds, our DFT code and VASP differed by 0.01 eV per atom on average in the coupling's effect on the formation energy.", "The hull is built from a list of measured and predicted phases of these elements, in the same method. Most of those were relaxed by a learned potential and then loosely by DFT, which in a few left the potential's cell as it was.", "In our tests the cohesive energies of 22 transition metals missed by 0.4 eV per atom on average, and a compound carries its elements' errors in proportion.", "The states at the Fermi level are averaged over about 0.1 eV.", "A label such as Al1 counts that element's sites, in the structure's order.", "The formation energy is relative to bcc Ba, fcc Ir and fcc Al.", "Our list of phases has no other structure of this formula, so none was compared."], "structure": {"cell": {"a": 11.958, "b": 4.142, "c": 7.897, "beta": 123.09}, "sites": [["Ba", "4i", 0.3604, 0, 0.2403], ["Ir", "4i", 0.3845, 0, 0.7866], ["Al", "2a", 0, 0, 0], ["Al", "4i", 0.1647, 0, 0.4306]], "relaxed_in": "r²SCAN", "before_relaxation": {"source": "a calculated one from the Alexandria database", "space_group": "C2/m", "cell": {"a": 12.092, "b": 4.118, "c": 7.938, "beta": 122.54}, "sites": [["Ba", "4i", 0.3619, 0, 0.2405], ["Ir", "4i", 0.3797, 0, 0.7864], ["Al", "2a", 0, 0, 0], ["Al", "4i", 0.1628, 0, 0.4316]]}}, "values": {"formation_energy_eV_per_atom": -0.622, "energy_above_hull_meV_per_atom": 66, "cohesive_energy_eV_per_atom": 4.78, "band_gap_eV": 0.0, "states_at_fermi_level_per_eV_per_atom": 0.46, "unenhanced_sommerfeld_coefficient_mJ_per_K2_per_mol_of_atoms": 1.09, "density_g_per_cm3": 7.5, "volume_Å3_per_atom": 23.41, "magnetic_order": "none", "formation_energy_with_spin_orbit_eV_per_atom": -0.61, "band_gap_with_spin_orbit_eV": 0.0, "states_at_fermi_level_with_spin_orbit_per_eV_per_atom": 0.5, "dimensions_of_bonding": 3, "is_polar": false, "nearest_neighbours_Å": {"Ir–Al": 2.54, "Ba–Ir": 3.17}, "neighbours": {"Ba": "4 Ir (1 at 3.17, 2 at 3.50 and 1 at 3.75 Å), 8 Al at 3.40 to 3.76 Å and 3 Ba (1 at 3.61 and 2 at 3.84 Å)", "Ir": "5 Al (2 at 2.54, 2 at 2.55 and 1 at 2.60 Å), 1 Ir at 2.97 Å and 4 Ba (1 at 3.17, 2 at 3.50 and 1 at 3.75 Å)", "Al1": "4 Ir at 2.55 Å, 2 Al at 2.85 Å and 6 Ba (2 at 3.64 and 4 at 3.76 Å)", "Al2": "3 Ir (2 at 2.54 and 1 at 2.60 Å), 3 Al (2 at 2.68 and 1 at 2.85 Å) and 5 Ba (1 at 3.40, 2 at 3.46 and 2 at 3.72 Å)"}, "lowest_mixture_of_other_formulas": [{"formula": "BaIrAl2", "space_group": "Cmcm", "share_of_atoms": 0.571, "formation_energy_eV_per_atom": -0.686, "structure_is_by_analogy": true}, {"formula": "IrAl", "space_group": "Pm-3m", "share_of_atoms": 0.286, "formation_energy_eV_per_atom": -1.037, "structure_is_from": "the Materials Project"}, {"formula": "Ba", "share_of_atoms": 0.143}], "energy_above_that_mixture_meV_per_atom": 66}, "notes_on_the_results": {"notes": ["No lower state came from starting with parallel or opposed spins."]}, "run_times": {"relaxation_and_ground_state": ["The learned potential PET-MAD, first guess at the structure, which DFT may not use (7 atoms): 14 s on 4 vCPUs (AMD EPYC).", "Our DFT code, r²SCAN single point, 7 runs (7 atoms): from 5 s (200 k-points, light settings) to 24 s (200 k-points, spin-polarised, light settings) on 4 vCPUs, summing to 76 s.", "Our DFT code, r²SCAN single point, 5 runs: from 8 s to 17 s (both of those: 14 atoms, 120 k-points, spin-polarised, light settings) on 16 vCPUs, summing to 61 s.", "Our DFT code, r²SCAN relaxation (7 atoms, 240 k-points, 7 steps): 6 s on 16 vCPUs (AMD EPYC).", "Our DFT code, r²SCAN single point with band energies (7 atoms, 288 k-points, bands at 377 k-points): 11 s on 16 vCPUs (AMD EPYC).", "Our DFT code, r²SCAN single point with density of states (7 atoms, 135 k-points, 1,080-point k-mesh for the density of states): 13 s on 16 vCPUs (AMD EPYC).", "Our DFT code, r²SCAN+SOC single point with density of states (7 atoms, 135 k-points, 1,080-point k-mesh for the density of states): 22 s on 16 vCPUs (AMD EPYC).", "Together these used 36 vCPU-minutes."]}}